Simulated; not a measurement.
{"formula": "BaSe", "space_group": "Pm-3m", "property": "electronic permittivity and Born charges", "method": {"name": "HSE06 perturbation theory, with the ions held, on the structure from r²SCAN+rVV10", "program": "dft", "known_error": "In our tests of HSE06 on 19 crystals without moments, the electronic permittivity was typically 2% from the measured one, and at worst 35% too low."}, "notes": ["The indices and the reflectance, at normal incidence, hold well below the gap and above the vibrations, and the polarisability is by Clausius and Mossotti's relation.", "The structure's stability wasn't tested in HSE06.", "The remaining notes are on the crystal's structure and ground state.", "A real form can lie above another if it is made at high pressure or temperature. DFT can also misrank two forms, as r²SCAN puts rutile above anatase, and hcp Co above bcc.", "The gap in r²SCAN+rVV10 is typically 20 to 30% too narrow, by our tests."], "values": {"electronic_permittivity": 6.0, "refractive_index": 2.45, "principal_refractive_indices": [2.45, 2.45, 2.45], "birefringence": 0.0, "reflectance_below_the_gap": 0.177, "electronic_polarisability_Å3_per_formula_unit": 9.21, "electronic_permittivity_tensor": [[6.0, 0, 0], [0, 6.0, 0], [0, 0, 6.0]], "born_charges_e": [{"site": "Ba", "mean": 2.85}, {"site": "Se", "mean": -2.85}]}, "measured": ["Measured on BaSe (rock-salt, Fm-3m): electronic permittivity 4.9.", "Measured on BaSe (rock-salt, Fm-3m): electronic permittivity 4.97.", "Measured on BaSe (B1, Fm-3m): refractive index 2.268 (at 589 nm).", "Measured on BaSe (Fm-3m): refractive index 2.26 (at 589 nm).", "Measured on BaSe (cubic, Fm-3m): refractive index 2.268 (at 589 nm, 298 K)."], "structure": {"cell": {"a": 3.953}, "sites": [["Ba", "1a", 0, 0, 0], ["Se", "1b", 0.5, 0.5, 0.5]], "relaxed_in": "r²SCAN+rVV10", "starting_structure": "a calculated one from the Materials Project"}, "ground_state": {"method": "r²SCAN+rVV10", "program": "dft", "energy_above_hull_meV_per_atom": 154, "magnetic_order": "none"}, "notes_on_the_results": {"notes": ["The remaining notes are on the crystal's structure and ground state.", "The crystal lies 154 meV per atom above another structure of this formula, a measured one (COD 9008601) in space group Fm-3m."]}, "run_times": {"this_property": ["HSE06 single point (2 atoms, 5×5×5 k-mesh): 5 s on 16 vCPUs (AMD EPYC).", "HSE06 DFPT permittivity and Born charges with their ground state (2 atoms, 5×5×5 k-mesh, 10×10×10 k-mesh for the field's response in a reduced basis, 12×12×12 k-mesh for the sum of the electric susceptibility, 3×3×3 k-mesh for the exact exchange in that response): 71 s on 16 vCPUs (AMD EPYC).", "Together these used 20 vCPU-minutes."]}}